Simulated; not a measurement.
{"series": "Core levels after adsorption of Mo(CO)6 on hydroxylated crystalline oxides", "what_changes": "the oxide", "about": "These values are gathered from the members' own records, and the series may have further members that aren't given here. A pair of members is compared in the methods that have both. The methods disagree on it if two put it in opposite orders, each by more than any stated margin, and it's otherwise too close to tell if one is within that margin. Signs are counted likewise. A percentage is null where the mean size is within the margin. Agreement between methods doesn't show that they're right.", "quantities": [{"quantity": "Mo 3d5/2 binding energy from the clean face's vacuum level, in eV", "methods_and_checks": ["Plane-wave PAW DFT in VASP 6.6.1, as the difference of total energies with and without a core hole, corrected on a surface for the hole's periodic images. Each functional takes the same structure, which r²SCAN+rVV10 in our DFT code relaxed, mostly from a learned potential's proposal. Each element's binding energies are tied to one measured line, so the functionals' agreement on their size shows little, and it's their changes between members that test them. The runs have a frozen core, and on our test molecules r²SCAN's 2p shifts of Al, Si, P and S were on average 6 to 7% larger than all-electron PySCF's, by up to 0.6 eV, and some metals' were off by as large a share or more. A small shift whose initial- and final-state parts nearly cancel can be off by a larger one. A member with unlike atoms of an element gives the sort that its note names. Unless the quantity names an element, that atom can be of another element from one member to the next, as the one that binds comes first. Outside metals each face has its own zero, its vacuum level, so a change of binding energy between faces includes that of their potentials, and spectra wouldn't show it as it stands. Members can differ in their site and coverage, and their own records have the known errors."], "members": [{"member": "hydroxylated wurtzite ZnO(0001), with 5.6 bridging OH per nm²", "note": "", "r²SCAN": 231.05, "HSE06": 231.08, "PBEsol": 230.99}, {"member": "hydroxylated monoclinic ZrO₂(-111), with 4.5 bridging OH per nm²", "note": "", "r²SCAN": 234.25, "HSE06": 234.28, "PBEsol": 234.13}, {"member": "hydroxylated monoclinic HfO₂(-111), with 2.3 terminal OH and 2.3 bridging OH per nm²", "note": "", "r²SCAN": 233.25, "HSE06": 233.31, "PBEsol": 233.13}], "agreement": {"margin": 0.1, "all methods": {"on_each_member's_sign": {"agree": 3, "disagree": 0}, "on_each_pair's_order": {"agree": 3, "disagree": 0}}, "HSE06 against r²SCAN": {"on_each_member's_sign": {"agree": 3, "disagree": 0}, "on_each_pair's_order": {"agree": 3, "disagree": 0}, "mean_difference": 0.04, "mean_absolute_difference_as_percent_of_the_mean_size": 0.0, "mean_absolute_difference_in_changes_between_members_as_percent_of_their_mean_size": 0.9}, "PBEsol against r²SCAN": {"on_each_member's_sign": {"agree": 3, "disagree": 0}, "on_each_pair's_order": {"agree": 3, "disagree": 0}, "mean_difference": -0.1, "mean_absolute_difference_as_percent_of_the_mean_size": 0.0, "mean_absolute_difference_in_changes_between_members_as_percent_of_their_mean_size": 1.9}}}, {"quantity": "shift from free Mo(CO)6's Mo bonded to 6 C, in eV", "methods_and_checks": ["Plane-wave PAW DFT in VASP 6.6.1, as the difference of total energies with and without a core hole, corrected on a surface for the hole's periodic images. Each functional takes the same structure, which r²SCAN+rVV10 in our DFT code relaxed, mostly from a learned potential's proposal. Each element's binding energies are tied to one measured line, so the functionals' agreement on their size shows little, and it's their changes between members that test them. The runs have a frozen core, and on our test molecules r²SCAN's 2p shifts of Al, Si, P and S were on average 6 to 7% larger than all-electron PySCF's, by up to 0.6 eV, and some metals' were off by as large a share or more. A small shift whose initial- and final-state parts nearly cancel can be off by a larger one. A member with unlike atoms of an element gives the sort that its note names. Unless the quantity names an element, that atom can be of another element from one member to the next, as the one that binds comes first. Outside metals each face has its own zero, its vacuum level, so a change of binding energy between faces includes that of their potentials, and spectra wouldn't show it as it stands. Members can differ in their site and coverage, and their own records have the known errors."], "members": [{"member": "hydroxylated wurtzite ZnO(0001), with 5.6 bridging OH per nm²", "note": "", "r²SCAN": -3.79, "HSE06": -3.77, "PBEsol": -3.8}, {"member": "hydroxylated monoclinic ZrO₂(-111), with 4.5 bridging OH per nm²", "note": "", "r²SCAN": -0.6, "HSE06": -0.57, "PBEsol": -0.67}, {"member": "hydroxylated monoclinic HfO₂(-111), with 2.3 terminal OH and 2.3 bridging OH per nm²", "note": "", "r²SCAN": -1.6, "HSE06": -1.53, "PBEsol": -1.66}], "agreement": {"margin": 0.1, "all methods": {"on_each_member's_sign": {"agree": 3, "disagree": 0}, "on_each_pair's_order": {"agree": 3, "disagree": 0}}, "HSE06 against r²SCAN": {"on_each_member's_sign": {"agree": 3, "disagree": 0}, "on_each_pair's_order": {"agree": 3, "disagree": 0}, "mean_difference": 0.04, "mean_absolute_difference_as_percent_of_the_mean_size": 2.0, "mean_absolute_difference_in_changes_between_members_as_percent_of_their_mean_size": 1.6}, "PBEsol against r²SCAN": {"on_each_member's_sign": {"agree": 3, "disagree": 0}, "on_each_pair's_order": {"agree": 3, "disagree": 0}, "mean_difference": -0.0467, "mean_absolute_difference_as_percent_of_the_mean_size": 2.3, "mean_absolute_difference_in_changes_between_members_as_percent_of_their_mean_size": 1.9}}}, {"quantity": "O 1s binding energy from the clean face's vacuum level, in eV", "methods_and_checks": ["Plane-wave PAW DFT in VASP 6.6.1, as the difference of total energies with and without a core hole, corrected on a surface for the hole's periodic images. Each functional takes the same structure, which r²SCAN+rVV10 in our DFT code relaxed, mostly from a learned potential's proposal. Each element's binding energies are tied to one measured line, so the functionals' agreement on their size shows little, and it's their changes between members that test them. The runs have a frozen core, and on our test molecules r²SCAN's 2p shifts of Al, Si, P and S were on average 6 to 7% larger than all-electron PySCF's, by up to 0.6 eV, and some metals' were off by as large a share or more. A small shift whose initial- and final-state parts nearly cancel can be off by a larger one. A member with unlike atoms of an element gives the sort that its note names. Unless the quantity names an element, that atom can be of another element from one member to the next, as the one that binds comes first. Outside metals each face has its own zero, its vacuum level, so a change of binding energy between faces includes that of their potentials, and spectra wouldn't show it as it stands. Members can differ in their site and coverage, and their own records have the known errors."], "members": [{"member": "hydroxylated wurtzite ZnO(0001), with 5.6 bridging OH per nm²", "note": "", "r²SCAN": 535.06, "HSE06": 534.96, "PBEsol": 535.14}, {"member": "hydroxylated monoclinic ZrO₂(-111), with 4.5 bridging OH per nm²", "note": "", "r²SCAN": 539.11, "HSE06": 539.11, "PBEsol": 539.05}, {"member": "hydroxylated monoclinic HfO₂(-111), with 2.3 terminal OH and 2.3 bridging OH per nm²", "note": "", "r²SCAN": 537.64, "HSE06": 537.62, "PBEsol": 537.64}], "agreement": {"margin": 0.1, "all methods": {"on_each_member's_sign": {"agree": 3, "disagree": 0}, "on_each_pair's_order": {"agree": 3, "disagree": 0}}, "HSE06 against r²SCAN": {"on_each_member's_sign": {"agree": 3, "disagree": 0}, "on_each_pair's_order": {"agree": 3, "disagree": 0}, "mean_difference": -0.04, "mean_absolute_difference_as_percent_of_the_mean_size": 0.0, "mean_absolute_difference_in_changes_between_members_as_percent_of_their_mean_size": 2.5}, "PBEsol against r²SCAN": {"on_each_member's_sign": {"agree": 3, "disagree": 0}, "on_each_pair's_order": {"agree": 3, "disagree": 0}, "mean_difference": 0.00667, "mean_absolute_difference_as_percent_of_the_mean_size": 0.0, "mean_absolute_difference_in_changes_between_members_as_percent_of_their_mean_size": 3.5}}}, {"quantity": "shift from free Mo(CO)6's O bonded to C, in eV", "methods_and_checks": ["Plane-wave PAW DFT in VASP 6.6.1, as the difference of total energies with and without a core hole, corrected on a surface for the hole's periodic images. Each functional takes the same structure, which r²SCAN+rVV10 in our DFT code relaxed, mostly from a learned potential's proposal. Each element's binding energies are tied to one measured line, so the functionals' agreement on their size shows little, and it's their changes between members that test them. The runs have a frozen core, and on our test molecules r²SCAN's 2p shifts of Al, Si, P and S were on average 6 to 7% larger than all-electron PySCF's, by up to 0.6 eV, and some metals' were off by as large a share or more. A small shift whose initial- and final-state parts nearly cancel can be off by a larger one. A member with unlike atoms of an element gives the sort that its note names. Unless the quantity names an element, that atom can be of another element from one member to the next, as the one that binds comes first. Outside metals each face has its own zero, its vacuum level, so a change of binding energy between faces includes that of their potentials, and spectra wouldn't show it as it stands. Members can differ in their site and coverage, and their own records have the known errors."], "members": [{"member": "hydroxylated wurtzite ZnO(0001), with 5.6 bridging OH per nm²", "note": "", "r²SCAN": -4.73, "HSE06": -4.84, "PBEsol": -4.66}, {"member": "hydroxylated monoclinic ZrO₂(-111), with 4.5 bridging OH per nm²", "note": "", "r²SCAN": -0.68, "HSE06": -0.69, "PBEsol": -0.74}, {"member": "hydroxylated monoclinic HfO₂(-111), with 2.3 terminal OH and 2.3 bridging OH per nm²", "note": "", "r²SCAN": -2.15, "HSE06": -2.18, "PBEsol": -2.16}], "agreement": {"margin": 0.1, "all methods": {"on_each_member's_sign": {"agree": 3, "disagree": 0}, "on_each_pair's_order": {"agree": 3, "disagree": 0}}, "HSE06 against r²SCAN": {"on_each_member's_sign": {"agree": 3, "disagree": 0}, "on_each_pair's_order": {"agree": 3, "disagree": 0}, "mean_difference": -0.05, "mean_absolute_difference_as_percent_of_the_mean_size": 2.0, "mean_absolute_difference_in_changes_between_members_as_percent_of_their_mean_size": 2.5}, "PBEsol against r²SCAN": {"on_each_member's_sign": {"agree": 3, "disagree": 0}, "on_each_pair's_order": {"agree": 3, "disagree": 0}, "mean_difference": 0.0, "mean_absolute_difference_as_percent_of_the_mean_size": 1.9, "mean_absolute_difference_in_changes_between_members_as_percent_of_their_mean_size": 3.2}}}, {"quantity": "C 1s binding energy from the clean face's vacuum level, in eV", "methods_and_checks": ["Plane-wave PAW DFT in VASP 6.6.1, as the difference of total energies with and without a core hole, corrected on a surface for the hole's periodic images. Each functional takes the same structure, which r²SCAN+rVV10 in our DFT code relaxed, mostly from a learned potential's proposal. Each element's binding energies are tied to one measured line, so the functionals' agreement on their size shows little, and it's their changes between members that test them. The runs have a frozen core, and on our test molecules r²SCAN's 2p shifts of Al, Si, P and S were on average 6 to 7% larger than all-electron PySCF's, by up to 0.6 eV, and some metals' were off by as large a share or more. A small shift whose initial- and final-state parts nearly cancel can be off by a larger one. A member with unlike atoms of an element gives the sort that its note names. Unless the quantity names an element, that atom can be of another element from one member to the next, as the one that binds comes first. Outside metals each face has its own zero, its vacuum level, so a change of binding energy between faces includes that of their potentials, and spectra wouldn't show it as it stands. Members can differ in their site and coverage, and their own records have the known errors."], "members": [{"member": "hydroxylated wurtzite ZnO(0001), with 5.6 bridging OH per nm²", "note": "Its energy was slow to settle, probably as electrons drifted into a level that the hole pulls down, so every functional's value may include some or all of that transfer.", "r²SCAN": 289.71, "HSE06": 289.93, "PBEsol": 289.78}, {"member": "hydroxylated monoclinic ZrO₂(-111), with 4.5 bridging OH per nm²", "note": "Its energy was slow to settle, probably as electrons drifted into a level that the hole pulls down, so every functional's value may include some or all of that transfer.", "HSE06": 293.21, "PBEsol": 292.73}, {"member": "hydroxylated monoclinic HfO₂(-111), with 2.3 terminal OH and 2.3 bridging OH per nm²", "note": "Its energy was slow to settle, probably as electrons drifted into a level that the hole pulls down, so every functional's value may include some or all of that transfer.", "r²SCAN": 292.17, "HSE06": 292.47, "PBEsol": 292.16}]}, {"quantity": "shift from free Mo(CO)6's C bonded to O and Mo, in eV", "methods_and_checks": ["Plane-wave PAW DFT in VASP 6.6.1, as the difference of total energies with and without a core hole, corrected on a surface for the hole's periodic images. Each functional takes the same structure, which r²SCAN+rVV10 in our DFT code relaxed, mostly from a learned potential's proposal. Each element's binding energies are tied to one measured line, so the functionals' agreement on their size shows little, and it's their changes between members that test them. The runs have a frozen core, and on our test molecules r²SCAN's 2p shifts of Al, Si, P and S were on average 6 to 7% larger than all-electron PySCF's, by up to 0.6 eV, and some metals' were off by as large a share or more. A small shift whose initial- and final-state parts nearly cancel can be off by a larger one. A member with unlike atoms of an element gives the sort that its note names. Unless the quantity names an element, that atom can be of another element from one member to the next, as the one that binds comes first. Outside metals each face has its own zero, its vacuum level, so a change of binding energy between faces includes that of their potentials, and spectra wouldn't show it as it stands. Members can differ in their site and coverage, and their own records have the known errors."], "members": [{"member": "hydroxylated wurtzite ZnO(0001), with 5.6 bridging OH per nm²", "note": "Its energy was slow to settle, probably as electrons drifted into a level that the hole pulls down, so every functional's value may include some or all of that transfer.", "r²SCAN": -3.69, "HSE06": -3.83, "PBEsol": -3.62}, {"member": "hydroxylated monoclinic ZrO₂(-111), with 4.5 bridging OH per nm²", "note": "Its energy was slow to settle, probably as electrons drifted into a level that the hole pulls down, so every functional's value may include some or all of that transfer.", "HSE06": -0.56, "PBEsol": -0.67}, {"member": "hydroxylated monoclinic HfO₂(-111), with 2.3 terminal OH and 2.3 bridging OH per nm²", "note": "Its energy was slow to settle, probably as electrons drifted into a level that the hole pulls down, so every functional's value may include some or all of that transfer.", "r²SCAN": -1.23, "HSE06": -1.29, "PBEsol": -1.24}]}, {"quantity": "shift from the substrate's own line, of a surface atom that the species has changed, in eV", "methods_and_checks": ["Plane-wave PAW DFT in VASP 6.6.1, as the difference of total energies with and without a core hole, corrected on a surface for the hole's periodic images. Each functional takes the same structure, which r²SCAN+rVV10 in our DFT code relaxed, mostly from a learned potential's proposal. Each element's binding energies are tied to one measured line, so the functionals' agreement on their size shows little, and it's their changes between members that test them. The runs have a frozen core, and on our test molecules r²SCAN's 2p shifts of Al, Si, P and S were on average 6 to 7% larger than all-electron PySCF's, by up to 0.6 eV, and some metals' were off by as large a share or more. A small shift whose initial- and final-state parts nearly cancel can be off by a larger one. A member with unlike atoms of an element gives the sort that its note names. Unless the quantity names an element, that atom can be of another element from one member to the next, as the one that binds comes first. Outside metals each face has its own zero, its vacuum level, so a change of binding energy between faces includes that of their potentials, and spectra wouldn't show it as it stands. Members can differ in their site and coverage, and their own records have the known errors."], "members": [{"member": "hydroxylated wurtzite ZnO(0001), with 5.6 bridging OH per nm²", "note": "2p3/2 of surface Zn bonded to 3 O, and to O of the species; its own record has a doubt; its sort is unchecked against measurements. Its polar slab has a field that, by a PBEsol test of one ending, lowers the top's lines against the substrate's own by roughly 0.2 eV, which can be most of a shift.", "r²SCAN": 0.22, "HSE06": 0.23, "PBEsol": 0.19}, {"member": "hydroxylated monoclinic ZrO₂(-111), with 4.5 bridging OH per nm²", "note": "3d5/2 of surface Zr bonded to 6 O, and to O of the species; its sort is unchecked against measurements", "r²SCAN": -0.2, "HSE06": -0.21, "PBEsol": -0.18}, {"member": "hydroxylated monoclinic HfO₂(-111), with 2.3 terminal OH and 2.3 bridging OH per nm²", "note": "4f7/2 of surface Hf bonded to 6 O, and to O of the species; its sort is unchecked against measurements", "r²SCAN": 0.08, "HSE06": 0.1, "PBEsol": 0.07}], "agreement": {"margin": 0.1, "all methods": {"on_each_member's_sign": {"agree": 2, "disagree": 0, "too_close_to_tell": 1}, "on_each_pair's_order": {"agree": 3, "disagree": 0}}, "HSE06 against r²SCAN": {"on_each_member's_sign": {"agree": 2, "disagree": 0, "too_close_to_tell": 1}, "on_each_pair's_order": {"agree": 3, "disagree": 0}, "mean_difference": 0.00667, "mean_absolute_difference_as_percent_of_the_mean_size": 8.0, "mean_absolute_difference_in_changes_between_members_as_percent_of_their_mean_size": 7.1}, "PBEsol against r²SCAN": {"on_each_member's_sign": {"agree": 2, "disagree": 0, "too_close_to_tell": 1}, "on_each_pair's_order": {"agree": 3, "disagree": 0}, "mean_difference": -0.00667, "mean_absolute_difference_as_percent_of_the_mean_size": 12.0, "mean_absolute_difference_in_changes_between_members_as_percent_of_their_mean_size": 11.9}}}]}